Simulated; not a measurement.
{"film": "amorphous GeS₂", "guest": "V", "method": "Plane-wave PAW DFT in our DFT code, at Γ, in fixed periodic cells with one added atom of the guest. Many starts were proposed by a learned potential, and r²SCAN found every structure here, with a cutoff of 330 eV, coarse grids and a held total spin. Energies are single points at those structures, with a free spin and the program's search for lower electronic states, in r²SCAN, r²SCAN+rVV10 and PBEsol at 570 eV, and in HSE06 and DD-PBE0 at 510 eV. (The cutoffs are smooth, and the program's warnings quote their upper ends, 10% higher.) Another method may prefer another site, spin or path than r²SCAN's. DD-PBE0 is PBE0 with 1/ε∞ of exact exchange, here 0.23. A full shell with a wide gap was tested for a magnetic state only in r²SCAN. There is no spin–orbit coupling, and no thermal or zero-point term. A cell's highest filled and lowest empty Kohn–Sham levels are given where they lie at the guest, shifted for its images, which can put them outside the gap.", "cells": "The film is modelled by 6 periodic cells, with no surface, which were chosen from 10 for a low energy and a wide gap. First a learned NEP potential quenched them from the melt at a median rate of about 0.5 K/ps under 0.3 GPa, and the learned PET-MAD-S 1.6 annealed those. r²SCAN, in an earlier build of our DFT code, then aged each by keeping whichever of over 100 local disturbances lowered it, and r²SCAN+rVV10 relaxed it to zero stress. This record uses 2 of them. ", "check_against_measurements": "We found no measured energy of solution or charge level to check these against. In As₂Se₃, cells with Cu, Ag or Au are stablest at −1 at mid-gap, while tracers of all three drift as about +1 in the real glass. In HSE06, +1 lies under 0.1 eV higher (4% of the gap or less). The guest's Bader charge is nearly the same at both, so the glass holds the two further electrons. Ten ions' bonds in silica, two silicate glasses and As₂Se₃ were a mean of 3.7% from those in X-ray absorption, and mostly too long, which missed our mark of 3%. The measured ions have compensating charges nearby, which these lack, and six are in a glass of another composition.", "known_errors": "Cells scatter by a median 0.14 eV, and in 10 trials another seed's first search moved the stablest energy by a mean of 0.15 eV (each about 6% of a typical one), and at worst by 0.65 eV. In cells four times as large, 9 energies at charge +1 moved by a mean of 0.02 eV (about 1%), 16 at +2 by 0.10 eV (2%), and 10 at higher charges by 0.25 eV (5%), and at worst by 0.53 eV. About a tenth of charged sites have a potential that is centred away from the guest, and can be further off. VASP's r²SCAN, at the same structures, differed from 21 energies of solution by a mean of 0.04 eV (1.5%). A search twice as hard found a site over 0.1 eV lower for 16 of 81 charges, and ended that much higher for 3. Real films have rarer and deeper sites, and other defects, than a few small cells do, and their density may differ.", "film_alone": {"atoms_in_a_cell": {"Ge": 34, "S": 68}, "density_g_per_cm3": 2.77, "r²SCAN_permittivity_at_Γ_as_a_median_of_three_cells": {"static": 6.29, "optical": 4.33}, "flaws_summed_over_these_cells": {"Ge with 2 bonds": 3, "Ge with 3 bonds": 2}}, "definitions": "An energy of solution is that of moving one atom from its own crystal (bcc V, relaxed in each semilocal method on a dense mesh), or from the vacuum, to the lowest site found in a cell. Any electrons go to or from the middle of that method's gap. A real contact sets another Fermi level, and each eV higher adds the charge × 1 eV, so a negative energy needn't mean that the metal dissolves. A charge is the whole cell's, and needn't be the guest's oxidation state. Its images are corrected by Kumagai and Oba's scheme. Charges from 0 to +4 were tried. A learned potential relaxed over 100 starts in a cell, in its voids and its bonds, and at each charge r²SCAN relaxed the lowest few and some others. The guest replaces no atom, so a slow reaction with the film could end lower. A charge has values only if r²SCAN leaves no loose electron, hole or spin in the film in at least half of the cells, though the film's own bonds may take up or give a pair of electrons. A level under 0 or over the gap lies in a band. Two of the film's atoms count as bonded up to 0.33 Å over their covalent radii's sum, unless both are Si, Ge, B or P and they share two or more N, O or C neighbours. A bond is listed as broken or made only if their distance also changes by over 0.5 Å, and a metal's contacts with metals, Si or Ge aren't listed.", "stablest_charge_at_mid-gap": {"r²SCAN": "0", "r²SCAN+rVV10": "0", "PBEsol": "0", "HSE06": "0", "DD-PBE0": "0"}, "its_mean_energy_of_solution_eV": {"from_its_crystal": {"r²SCAN": -1.73, "r²SCAN+rVV10": -1.76, "PBEsol": -0.96}, "from_the_free_atom": {"r²SCAN": -6.38, "r²SCAN+rVV10": -6.67, "PBEsol": -6.93, "HSE06": -5.94, "DD-PBE0": -5.97}}, "references'_moments_μB": {"the_free_atom": 5.0}, "methods_agree_on": {"the_stablest_charge": true, "the_sign_from_its_crystal": true, "the_sign_from_the_free_atom": true}, "by_charge": {"0": {"mean_from_its_crystal_eV": {"r²SCAN": -1.73, "r²SCAN+rVV10": -1.76, "PBEsol": -0.96}, "mean_from_the_free_atom_eV": {"r²SCAN": -6.38, "r²SCAN+rVV10": -6.67, "PBEsol": -6.93, "HSE06": -5.94, "DD-PBE0": -5.97}, "r²SCAN_lowest_sites": {"cell 1": {"from_its_crystal_eV": -1.52, "film's_bonds_changed": {"broken": {"Ge–S": 1}}, "neighbours_Å": "S 2.44, S 2.51, S 2.52, S 2.56, S 2.58", "guest's_Bader_charge_e": 1.32, "cell's_moment_μB": 3.0, "guest's_Hirshfeld_moment_μB": 2.61, "highest_filled_level": {"share_on_the_guest": 0.61}, "atoms_within_3.6_Å_of_the_guest_xyz": "S 1.06 -1.83 1.22; S -1.66 1.14 1.51; S 1.56 -0.60 -1.88; S -1.96 -1.63 -0.20; S 1.55 2.04 0.34; Ge -2.54 -0.91 1.83; Ge -0.51 -3.41 0.40; Ge 2.63 -2.27 -0.44"}, "cell 2": {"from_its_crystal_eV": -1.95, "film's_bonds_changed": {"broken": {"Ge–S": 1}, "made": {"Ge–S": 1}}, "neighbours_Å": "S 2.45, S 2.51, S 2.53, S 2.56, S 2.58, S 2.76, Ge 2.90", "guest's_Bader_charge_e": 1.33, "cell's_moment_μB": 3.0, "guest's_Hirshfeld_moment_μB": 2.51, "highest_filled_level": {"share_on_the_guest": 0.69}, "atoms_within_3.6_Å_of_the_guest_xyz": "S 0.65 -1.85 1.46; S -0.25 1.58 1.93; S -2.45 -0.62 0.00; S -0.60 2.05 -1.42; S 2.45 0.80 -0.03; S 0.93 -1.65 -2.01; Ge 1.86 0.10 2.22; Ge -2.70 1.21 -1.30; Ge -0.14 3.25 0.48; Ge 2.65 -0.17 -2.03"}}}, "+1": {"mean_from_its_crystal_eV": {"r²SCAN": -1.28, "r²SCAN+rVV10": -1.31, "PBEsol": -0.8}, "mean_from_the_free_atom_eV": {"r²SCAN": -5.93, "r²SCAN+rVV10": -6.23, "PBEsol": -6.77, "HSE06": -5.34, "DD-PBE0": -5.39}, "r²SCAN_lowest_sites": {"cell 1": {"from_its_crystal_eV": -1.06, "charge_correction_in_that_eV": 0.23, "film's_bonds_changed": {"broken": {"Ge–S": 1}}, "neighbours_Å": "S 2.41, S 2.48, S 2.49, S 2.50, Ge 2.54, S 2.87", "guest's_Bader_charge_e": 1.42, "cell's_moment_μB": 2.0, "guest's_Hirshfeld_moment_μB": 1.99, "highest_filled_level": {"share_on_the_guest": 0.32}, "lowest_empty_level": {"share_on_the_guest": 0.61}, "atoms_within_3.6_Å_of_the_guest_xyz": "S 0.51 -2.24 0.75; S -2.29 0.66 0.69; S 0.85 2.30 -0.44; S 0.94 -0.43 -2.28; Ge -1.25 -2.08 -0.74; S 0.54 0.68 2.73; Ge 2.07 -2.27 -1.06; S 3.26 -0.62 0.21; Ge -1.68 0.89 2.90"}, "cell 2": {"from_its_crystal_eV": -1.51, "charge_correction_in_that_eV": 0.25, "film's_bonds_changed": {"broken": {"Ge–S": 2}, "made": {"Ge–S": 1}}, "neighbours_Å": "S 2.23, S 2.42, S 2.43, S 2.44, S 2.52", "guest's_Bader_charge_e": 1.5, "cell's_moment_μB": 2.0, "guest's_Hirshfeld_moment_μB": 1.87, "lowest_empty_level": {"share_on_the_guest": 0.59}, "atoms_within_3.6_Å_of_the_guest_xyz": "S 0.01 1.50 1.65; S -2.32 -0.65 -0.26; S 0.30 -2.27 0.81; S 2.39 -0.17 -0.47; S -0.44 1.82 -1.68; Ge -0.02 3.13 0.15; Ge -2.61 1.10 -1.68; Ge 2.65 -2.03 1.14"}}}, "+2": {"mean_from_its_crystal_eV": {"r²SCAN": -0.31, "r²SCAN+rVV10": -0.33, "PBEsol": 0.23}, "mean_from_the_free_atom_eV": {"r²SCAN": -4.96, "r²SCAN+rVV10": -5.24, "PBEsol": -5.74, "HSE06": -4.47, "DD-PBE0": -4.5}, "r²SCAN_lowest_sites": {"cell 1": {"from_its_crystal_eV": -0.07, "charge_correction_in_that_eV": 0.83, "film's_bonds_changed": "none", "neighbours_Å": "S 2.48, S 2.50, S 2.52, S 2.57, S 2.62, S 2.63", "guest's_Bader_charge_e": 1.35, "cell's_moment_μB": 3.0, "guest's_Hirshfeld_moment_μB": 2.55, "atoms_within_3.6_Å_of_the_guest_xyz": "S 1.44 -1.95 -0.52; S 1.83 1.33 -1.06; S -2.10 -0.63 1.24; S -0.85 -0.14 -2.42; S -1.11 2.37 -0.02; S 1.15 -0.12 2.36; Ge 1.02 3.12 -0.02; Ge -1.42 2.04 -2.26; Ge -0.92 -0.69 3.17; Ge 2.26 -2.00 1.63"}, "cell 2": {"from_its_crystal_eV": -0.55, "charge_correction_in_that_eV": 0.75, "film's_bonds_changed": {"broken": {"Ge–S": 2}, "made": {"Ge–S": 1}}, "neighbours_Å": "S 2.23, S 2.42, S 2.43, S 2.45, S 2.51", "guest's_Bader_charge_e": 1.51, "cell's_moment_μB": 1.0, "guest's_Hirshfeld_moment_μB": 1.87, "atoms_within_3.6_Å_of_the_guest_xyz": "S 0.03 1.49 1.66; S -2.33 -0.63 -0.25; S 0.29 -2.27 0.82; S 2.39 -0.19 -0.51; S -0.43 1.83 -1.67; Ge 0.00 3.13 0.17; Ge -2.60 1.11 -1.68; Ge 2.64 -2.05 1.11"}}}, "+3": {"mean_from_its_crystal_eV": {"r²SCAN": 1.0, "r²SCAN+rVV10": 0.98, "PBEsol": 1.38}, "mean_from_the_free_atom_eV": {"r²SCAN": -3.65, "r²SCAN+rVV10": -3.93, "PBEsol": -4.59, "HSE06": -3.16, "DD-PBE0": -3.17}, "r²SCAN_lowest_sites": {"cell 1": {"from_its_crystal_eV": 1.55, "charge_correction_in_that_eV": 1.72, "film's_bonds_changed": "none", "neighbours_Å": "S 2.49, S 2.51, S 2.52, S 2.58, S 2.62, S 2.63", "guest's_Bader_charge_e": 1.36, "cell's_moment_μB": 2.0, "guest's_Hirshfeld_moment_μB": 2.55, "atoms_within_3.6_Å_of_the_guest_xyz": "S 1.43 -1.97 -0.51; S 1.86 1.30 -1.07; S -2.11 -0.61 1.24; S -0.84 -0.11 -2.43; S -1.07 2.39 -0.02; S 1.14 -0.14 2.37; Ge 1.07 3.12 -0.02; Ge -1.38 2.09 -2.27; Ge -0.93 -0.68 3.18; Ge 2.22 -2.03 1.65"}, "cell 2": {"from_its_crystal_eV": 0.45, "charge_correction_in_that_eV": 1.34, "film's_bonds_changed": {"broken": {"S–S": 1}, "made": {"Ge–S": 2}}, "neighbours_Å": "S 2.25, S 2.26, S 2.56, S 2.58, S 2.61", "guest's_Bader_charge_e": 1.5, "cell's_moment_μB": 2.0, "guest's_Hirshfeld_moment_μB": 1.91, "lowest_empty_level": {"share_on_the_guest": 0.59}, "atoms_within_3.6_Å_of_the_guest_xyz": "S 1.63 -0.89 1.27; S -0.89 -1.86 -0.94; S -1.15 2.28 -0.21; S 0.97 0.75 -2.27; S -1.45 -0.06 2.17; Ge -0.98 1.91 -2.45"}}}, "+4": {"mean_from_its_crystal_eV": {"r²SCAN": 3.13, "r²SCAN+rVV10": 3.09, "PBEsol": 2.96}, "mean_from_the_free_atom_eV": {"r²SCAN": -1.52, "r²SCAN+rVV10": -1.82, "PBEsol": -3.01, "HSE06": -0.53, "DD-PBE0": -0.59}, "r²SCAN_lowest_sites": {"cell 1": {"from_its_crystal_eV": 3.59, "charge_correction_in_that_eV": 2.68, "film's_bonds_changed": {"broken": {"Ge–S": 1, "S–S": 1}, "made": {"Ge–S": 1}}, "neighbours_Å": "S 2.24, S 2.33, S 2.51, S 2.54, S 2.57, S 2.57", "guest's_Bader_charge_e": 1.59, "cell's_moment_μB": 1.0, "guest's_Hirshfeld_moment_μB": 1.39, "lowest_empty_level": {"share_on_the_guest": 0.49}, "atoms_within_3.6_Å_of_the_guest_xyz": "S -1.31 -1.70 0.65; S 1.29 0.48 -1.88; S -0.39 -2.23 -1.08; S -1.93 1.22 -1.11; S 0.35 2.38 0.89; S 2.09 -0.73 1.30; Ge -0.54 1.09 -2.93; S -0.86 -0.36 3.22; Ge -1.48 3.25 -0.16; Ge 0.94 -1.68 3.03"}, "cell 2": {"from_its_crystal_eV": 2.67, "charge_correction_in_that_eV": 2.5, "film's_bonds_changed": {"broken": {"S–S": 1}, "made": {"Ge–S": 2}}, "neighbours_Å": "S 2.17, S 2.22, S 2.50, S 2.52, S 2.57", "guest's_Bader_charge_e": 1.58, "cell's_moment_μB": 1.0, "guest's_Hirshfeld_moment_μB": 1.33, "lowest_empty_level": {"share_on_the_guest": 0.47}, "atoms_within_3.6_Å_of_the_guest_xyz": "S 1.82 -0.56 1.03; S -0.77 -1.90 -0.86; S 0.85 0.72 -2.24; S -1.45 -0.13 2.05; S -1.23 2.24 -0.22; Ge -1.10 1.89 -2.47"}}}}, "doubts": ["Some of these results are doubtful; see the notes after them."], "notes_on_the_results": {"doubts": ["No lower charge than the stablest was tried.", "At charge 0 in cell 1, the guest binds to or undoes a flaw of the cell's own (Ge with 2 bonds), which may hold some of the charge, and may be rarer in a real film.", "At charge 0 in cell 2, the guest binds to or undoes a flaw of the cell's own (Ge with 3 bonds), which may hold some of the charge, and may be rarer in a real film.", "At charge +1 in cell 1, the guest binds to or undoes a flaw of the cell's own (Ge with 2 bonds), which may hold some of the charge, and may be rarer in a real film.", "At charge +1 in cell 2, the guest binds to or undoes a flaw of the cell's own (Ge with 3 bonds), which may hold some of the charge, and may be rarer in a real film.", "At charge +2 in cell 2, in r²SCAN, r²SCAN+rVV10 and PBEsol, a hole lies in the film, or in a new bond between its anions.", "At charge +2 in cell 2, in HSE06 and DD-PBE0, much of the spin lies in the film, away from the guest.", "At charge +2 in cell 2, the state in r²SCAN, r²SCAN+rVV10, PBEsol, HSE06 and DD-PBE0 has a moment of about 1 μB, but the structure was found with 3.", "At charge +2 in cell 2, the guest binds to or undoes a flaw of the cell's own (Ge with 3 bonds), which may hold some of the charge, and may be rarer in a real film.", "At charge +3 in cell 1, in r²SCAN, r²SCAN+rVV10, PBEsol, HSE06 and DD-PBE0, a hole lies in the film, or in a new bond between its anions.", "At charge +3 in cell 1, the guest binds to or undoes a flaw of the cell's own (Ge with 2 bonds), which may hold some of the charge, and may be rarer in a real film.", "At charge +3 in cell 2, the guest binds to or undoes a flaw of the cell's own (Ge with 3 bonds), which may hold some of the charge, and may be rarer in a real film.", "At charge +4 in cell 1, the guest binds to or undoes a flaw of the cell's own (Ge with 2 bonds), which may hold some of the charge, and may be rarer in a real film.", "At charge +4 in cell 2, the guest binds to or undoes a flaw of the cell's own (Ge with 3 bonds), which may hold some of the charge, and may be rarer in a real film."]}, "run_times": ["the guest's starting places, by geometry alone, 2 runs: 12 to 15 s each on 4 vCPUs (AMD EPYC 9755).", "relaxations with a learned potential, and not DFT, 20 runs (103 atoms): 3 to 13 s each on one shared H100.", "relaxations at each charge, in r²SCAN at the searches' cutoff, in our DFT code, 2 runs (103 atoms): 257 to 305 s each on one H100.", "single points in r²SCAN, then r²SCAN+rVV10, then PBEsol, with the search for lower states, in our DFT code, 12 runs (102 to 103 atoms): 80 to 972 s each on 8 vCPUs (AMD EPYC, AMD EPYC 9755).", "single points in HSE06, then DD-PBE0, with the search for lower states, in our DFT code, 2 runs (102 atoms): 15 to 22 s each on one H200.", "single points in HSE06, then DD-PBE0, with the search for lower states, in our DFT code, 10 runs (103 atoms): 36 to 70 s each on one H100.", "relaxations of the film with the guest taken out, in r²SCAN at the searches' cutoff, in our DFT code, 2 runs (102 atoms): 906 to 1,163 s each on 4 vCPUs (AMD EPYC 9755).", "single points in r²SCAN, with the search for lower states, in our DFT code, 2 runs (102 atoms): 168 to 462 s each on 8 vCPUs (AMD EPYC 9755).", "the free atom in r²SCAN, in our DFT code (1 atoms): 92 s on 8 vCPUs (AMD EPYC).", "the free atom in r²SCAN+rVV10, in our DFT code (1 atoms): 97 s on 8 vCPUs (AMD EPYC).", "the free atom in PBEsol, in our DFT code (1 atoms): 85 s on 8 vCPUs (AMD EPYC).", "the free atom in HSE06, in our DFT code (1 atoms): 114 s on 8 vCPUs (AMD EPYC).", "the free atom in DD-PBE0, in our DFT code (1 atoms): 277 s on 8 vCPUs (AMD EPYC 9755).", "the guest's own crystal, relaxed in r²SCAN, in our DFT code (1 atoms): 15 s on 8 vCPUs (AMD EPYC).", "the guest's own crystal, relaxed in r²SCAN+rVV10, in our DFT code (1 atoms): 14 s on 8 vCPUs (AMD EPYC).", "the guest's own crystal, relaxed in PBEsol, in our DFT code (1 atoms): 9 s on 8 vCPUs (AMD EPYC)."]}